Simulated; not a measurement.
{"formula": "Y2Ag3GeTe6", "space_group": "C2/m", "property": "electric field gradients and quadrupole couplings", "method": {"name": "r²SCAN+rVV10", "program": "dft", "known_error": "In our tests on 74 crystals, 83 quadrupole couplings of various elements lay typically 10% from the measured ones, and within 25% four times in five, though small ones can be far off."}, "notes": ["The gradients are for atoms at rest. Vzz is the tensor's principal value of largest size. A coupling is the size of eQVzz/h, for the isotope's tabulated quadrupole moment Q (Stone, IAEA, INDC(NDS)-0833, 2021). A site's number counts its element's sites in the structure's order.", "Spin–orbit coupling is left out, which can move the gradients at and beside Te. In our tests it moved some heavy elements' by next to nothing, and Bi's in Bi₂Se₃ by over half."], "structure": {"cell": {"a": 19.277, "b": 4.236, "c": 8.311, "beta": 101.34}, "sites": [["Ag", "2a", 0, 0, 0], ["Ag", "4i", 0.3051, 0, 0.6747], ["Y", "4i", 0.3286, 0, 0.1825], ["Ge", "2c", 0, 0, 0.5], ["Te", "4i", 0.1557, 0, 0.5495], ["Te", "4i", 0.165, 0, 0.081], ["Te", "4i", 0.4938, 0, 0.2442]], "relaxed_in": "r²SCAN+rVV10", "starting_structure": "a calculated one from the Alexandria database"}, "values": {"sites": {"Ag1": {"Vzz_1e21_V_per_m2": null}, "Ag2": {"Vzz_1e21_V_per_m2": 2.81, "asymmetry": 0.21}, "Y": {"Vzz_1e21_V_per_m2": -1.1, "asymmetry": 0.79}, "Ge": {"Vzz_1e21_V_per_m2": 3.19, "asymmetry": 0.02, "Vzz_axis": "towards a neighbouring Te", "isotope": "73Ge", "quadrupole_coupling_size_MHz": 15.1, "highest_NQR_line_MHz": 2.52}, "Te1": {"Vzz_1e21_V_per_m2": 23.5, "asymmetry": 0.1}, "Te2": {"Vzz_1e21_V_per_m2": -4.85, "asymmetry": 0.13}, "Te3": {"Vzz_1e21_V_per_m2": -36.6, "asymmetry": 0.04}}}, "ground_state": {"method": "r²SCAN+rVV10", "program": "dft", "energy_above_hull_meV_per_atom": 84, "magnetic_order": "none"}, "notes_on_the_results": {"notes": ["In 10²¹ V/m², Vzz comes out as −0.33 (asymmetry 0.63) at Ag1. That isn't given as a value, since it changes much with the k-points.", "By Löwdin's projections, Ge's p orbital along the axis of Vzz holds 0.68 electrons, and the two across it 0.73 each on average. These counts move charge from anions to cations, so they compare only between sites with like neighbours, and to about 0.03 electron. In our tests an imbalance of under 0.2 electron followed the gradient poorly.", "At Ag2, Y, Te1, Te2 and Te3, a coarser mesh of k-points may change the gradient by up to a quarter, or by 0.04 × 10²¹ V/m² where it is small.", "The remaining notes are on the crystal's structure and ground state.", "The ground state's Fermi level lies about 0.8 eV below a gap of about 0.5 eV, with 1 hole between them for every 12 atoms."]}, "run_times": {"this_property": ["r²SCAN+rVV10 single point with electric field gradients, 2 runs (12 atoms): 20 s (640 k-points) and 26 s (288 k-points) on 16 vCPUs.", "r²SCAN+rVV10 single point (12 atoms, 288 k-points): 46 s on 16 vCPUs (Intel Xeon).", "Together these used 25 vCPU-minutes."]}}